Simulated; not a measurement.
{"formula": "VOF3", "space_group": "P2_1/c", "property": "lattice thermal conductivity", "of": {"temperature_K": 300}, "method": {"name": "the phonons' Boltzmann equation with three-phonon, four-phonon and isotope scattering, and wave-like tunnelling between branches, on forces from r²SCAN+rVV10", "program": "The DFT code, phono3py 4.13 and FourPhonon 1.3, with our own scripts for the force constants", "known_error": "Our test against measurement left out runs that failed such a check."}, "notes": ["An element's sites are numbered in the order in which the structure lists them.", "Wavevectors q are in the reciprocal axes of the conventional cell.", "The remaining notes are on the crystal's structure and ground state.", "In our tests on thirteen oxides of pentavalent V, the gap in r²SCAN was from 13% narrower than the measured one to 30% wider, and more often wider."], "caution": "Some of these results are doubtful; see the notes after them.", "structure": {"cell": {"a": 5.483, "b": 4.991, "c": 9.255, "beta": 91.19}, "sites": [["V", "4e", 0.1746, 0.0836, 0.3758], ["O", "4e", 0.3029, 0.1664, 0.9406], ["F", "4e", 0.0478, 0.2066, 0.2102], ["F", "4e", 0.1537, 0.6365, 0.0458], ["F", "4e", 0.4105, 0.6105, 0.8146]], "relaxed_in": "r²SCAN+rVV10", "starting_structure": "a measured one from the Crystallography Open Database"}, "values": {"conductivity_W_per_m_K": null}, "ground_state": {"method": "r²SCAN+rVV10", "program": "dft", "energy_above_hull_meV_per_atom": 0, "magnetic_order": "none"}, "notes_on_the_results": {"notes": ["The conductivity isn't settled, since much of the heat would pass by tunnelling between modes, which this method overestimates in a crystal of weakly bound layers, chains or molecules.", "The solution itself came to 1.07 W/(m K), as a mean over directions. That and the figures below may be far off, and count as no values. The force constants were fitted to the forces in 70 randomly displaced supercells, with Born charges found by perturbation theory with r²SCAN.", "By direction, the solution came to 0.78 W/(m K) along a, 1.09 along b and 1.34 along c. The lowest isn't settled, since much of it is tunnelling between modes, which this method overestimates across weakly bound layers or chains.", "The heat capacity is 2.49 MJ/(m³ K). In displacements as large as classical thermal motion's, the cubic forces are 16% of the harmonic ones. The strongest bonds set that figure, which says little of a loosely held atom. Over all the modes, most of which carry little heat, the phonons' widths are on average 5.3% of their frequencies, and would be 3.5% without four-phonon scattering. Four-phonon collisions make 25% of the scattering of those that carry the heat.", "Half of the heat is carried by phonons below 43 cm⁻¹, and nine tenths below 280, in a spectrum that reaches 1145 and whose widest gap runs from 796 to 1112. Half is carried by free paths of over 6.6 nm, in modes that hold 1.1% of the heat capacity. Half is carried by phonons that are faster than 2.0 km/s, and half by those that live longer than 3.1 ps. These medians follow whichever modes still carry the heat, so more scattering can raise them.", "By frequency, in steps of 100 cm⁻¹ from zero, the shares of the heat are 82, 5, 5, 2, 0, 1 and 3%, with 2% above 700. By branch, counted from the lowest at each wavevector, the first 6 carry 20, 26, 21, 5, 5 and 3%, and the other 54 together 21%.", "These are the 8 modes with the largest shares of the heat on this mesh of 315 wavevectors, each with its number of equivalent wavevectors, its frequency, speed and lifetime, and their joint share: branch 3 at q = (0, 0, 1/5), ×2, 31 cm⁻¹, 4.3 km/s, 9.1 ps, 3.6%; branch 2 at q = (1/7, 0, 0), ×2, 20 cm⁻¹, 3.5 km/s, 8.9 ps, 2.9%; branch 3 at q = (0, 1/9, 1/5), ×4, 38 cm⁻¹, 3.5 km/s, 5.6 ps, 2.6%; branch 2 at q = (0, 1/9, 0), ×2, 19 cm⁻¹, 2.5 km/s, 17 ps, 2.4%; branch 2 at q = (0, 0, 1/5), ×2, 17 cm⁻¹, 2.2 km/s, 19 ps, 2.0%; branch 3 at q = (0, 1/9, 0), ×2, 23 cm⁻¹, 2.9 km/s, 11 ps, 2.0%; branch 2 at q = (1/7, 1/9, 0), ×4, 28 cm⁻¹, 2.7 km/s, 5.9 ps, 1.8%; branch 2 at q = (0, 1/9, 1/5), ×4, 23 cm⁻¹, 2.3 km/s, 8.3 ps, 1.8%. The modes nearest Γ also stand for the longer waves that the mesh misses, so their shares, and those of the lowest frequencies, depend on the mesh. The four-phonon rates are sampled at random, so the lifetime and share of a mode that is scattered mostly that way can be far off.", "It would be 31% higher without four-phonon scattering, the same with one isotope of each element, and the same by relaxation times, which treat every collision as resisting the flow. Tunnelling between modes gives 25% of it, or 0.26 W/(m K), which is left out of the shares of the heat above. Our own correction for the longest sound waves, which phono3py's mesh samples poorly, gives 11% of the conductivity. In grains of 100 nm, whose walls scatter every phonon, it is 0.98 W/(m K), or 92% as much. Of the heat in those grains, tunnelling aside, half is carried below 46 cm⁻¹ and nine tenths below 298, and the lowest three branches carry 64%. Tunnelling isn't calculated again for the mean values without four-phonon scattering, with one isotope of each element and in grains, but is held at 0.26 W/(m K).", "By the fitted force constants, the lowest optical mode at Γ is 47 cm⁻¹, moving the atoms mostly along b, with 55% of its kinetic energy on F (34% on F3 and 19% on F1), 27% on V and 18% on O; and the lowest mode of the waves that double the cell, at q = (0, 0, 1/2), is 36 cm⁻¹, with 48% of its kinetic energy on F (19% on F3 and 18% on F1), 40% on V and 12% on O. Under 40 cm⁻¹ the fit can be off by tens of cm⁻¹, and can hide a weak instability.", "At 300 K its phonons are strongly damped. Heat then also shifts their frequencies, which is left out, and can change the value by a third or more. The widths and the four-phonon share may be too high, and the conductivity too low, since the crystal has stiff bonds, with phonons up to 1145 cm⁻¹, and where such bonds swing, as in a molecular ion, this method can overstate four-phonon scattering.", "A separate calculation of its harmonic spectrum, by frozen waves, found no imaginary mode at its own wavevectors."]}, "run_times": {"this_property": ["Drawing of randomly displaced supercells: 2 s on 4 vCPUs (Intel Xeon).", "r²SCAN+rVV10 single point, 74 runs: from 7 s (60 atoms, 2×2×2 k-mesh) to 23 s (100 atoms, 2×2×2 k-mesh) on 16 vCPUs (AMD EPYC), summing to 17 min.", "r²SCAN DFPT permittivity and Born charges with their ground state (20 atoms, 36 k-points, further k-points of its own for the field's response): 8 s on 16 vCPUs (AMD EPYC).", "phono3py and FourPhonon, phonon Boltzmann transport with three-phonon scattering and randomly sampled four-phonon processes, after a fit of force constants to given forces (20 atoms, 315 three-phonon q-points): 5.4 min on 16 vCPUs (AMD EPYC).", "Together these used 6.0 vCPU-hours."]}}